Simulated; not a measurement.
{"subject": "A step of wet etching: the Si–Si bond of Si(SiH₃)F₂–SiH₃, attacked in water by two HF, with 3 further water molecules", "context": "The cluster is a free molecule that stands for one site of silicon, with no lattice to hold it. The etchant is met in concentrated HF. Clusters and etchants are crossed systematically, so this needn't be a workable etch, and one step's rate isn't a film's etch rate.", "cluster_smiles": "F[Si:1](F)([SiH3])[SiH3:2]", "etchant_smiles": "[FH:3].F", "numbered_atoms": "1 is the centre, 2 leaves it, and 3 or an atom like it attacks. Protons on N, O, S and halogens are free to move, so the names are of the starting forms.", "total_charge": 0, "method": {"search": "A learned potential (OrbMol-v2), with a correction for the solvent that we fitted to DFT, searched at random for the complexes, intermediates and saddles, with protons passing directly or by way of the other molecules. It kept only paths on which the named etchant breaks the named bond, though a water may bind the centre too, and which leave the cluster's other bonds whole. So an attack by another of the molecules, on another bond or on a capping group may be faster. Most of that search ran on a quicker network that we taught to copy the potential, which then refined the lowest. All structures are closed shells, so no path by way of radicals, or of the solid's own electrons and holes, was searched.", "structures_and_vibrations": "B3LYP-D4 in PySCF, in a C-PCM continuum of water with SMD's radii (but at least 2 Å for metals), then converged the lowest candidates, followed each saddle downhill to both its ends by relaxations in short steps, and gave the vibrations, by differences of its forces. Its basis is def2-SVP on H to F, and def2-TZVP on heavier atoms without the main groups' f functions, with diffuse functions on N, chalcogens and halogens. Every structure, vibration and energy here is from DFT or beyond. ", "energies": "Final energies are single points by PySCF, in the def2-TZVPD basis with density fitting, in SMD's continuum of water at 25 °C, with SMD18's radii for Br and I and at least 2 Å for each metal. Elements past Kr have def2's scalar-relativistic core potentials, and there is no other relativity, no spin–orbit coupling and no counterpoise correction. The second continuum is C-PCM, with 1.2 times the van der Waals radii (1.32 Å for H, and at least 2.4 Å for metals) and no surface tensions. The values in a vacuum are on the same structures. There most ions with two or more negative charges don't bind their last electrons, which only the basis holds in. CCSD(T) is a composite estimate of its basis limit in a vacuum, with ωB97M-V's solvation energy added: Hartree–Fock in quadruple zeta, MP2's correlation extrapolated from triple and quadruple zeta (both by PySCF), and Psi4's DLPNO-CCSD(T) less its local MP2 in triple zeta, with its normal cut-offs, but for a tight one on pairs and looser ones on triples. The bases are jun-cc-pV(n+d)Z for H, B to F and Al to Cl, cc-pwCVnZ for the d block, and aug-cc-pwCVnZ less its highest diffuse shell for the heavier p block, with core potentials from Cu on. The d block's outer cores and the heavier p block's d shells are correlated, and other cores are frozen. On 14 small reactions of ours, the local approximation was 0.014 eV (0.6% of their mean size) from canonical CCSD(T) on average, and at most 0.04 eV (3%), and bound every complex a little too weakly.", "charges_and_bond_orders": "Charges, Wiberg's bond orders (both in intrinsic atomic orbitals) and frontier levels are ωB97M-V's in SMD. Atoms are numbered by their lines in that point's own structure, and angles are in degrees.", "free_energies": "A free energy adds to each method's energy the zero-point and thermal terms of a rigid rotor and harmonic oscillator, with Grimme's free-rotor entropy for soft modes, at 1 mol/L. Each state is the lowest arrangement that was found for it, with no symmetry number or entropy of conformers, so values are for one bond. Changes of conformer and of hydrogen bonds, the moves of protons away from an intermediate's centre or within the reactants' and products' complexes, and a metal's uptake of water are all taken to be fast.", "barriers_and_rates": "The barrier is the largest rise in free energy along the path, from the separate reactants, their complex, or any intermediate that is reached before that rise's top. B3LYP-D4, with estimated thermal terms, judges which minima off the path are so reached. But where such a minimum seemed deep enough to raise the barrier, and its way in lay within about 30 kJ/mol of that top, ωB97M-V at 25 °C settles it for all methods. Every method's barrier is along the path that is lowest by ωB97M-V, which needn't be its own lowest. Rates are Eyring's, with no tunnelling or recrossing. The continuum is that of pure water at 25 °C at every temperature, which is a rough stand-in for a hot or concentrated bath, and its own entropy is counted in the energy. Bringing molecules together costs a gas's entropy here, so a barrier from the separate reactants probably grows too fast with temperature, by roughly 15 kJ/mol in 100 K, and these rates give no reliable activation energy."}, "known_errors": "These calculations missed their check against measurements, in every method. On 31 measured rates of molecules in water, ωB97M-V's barriers are 13 kJ/mol (17%) off on average, which is over a hundredfold in rate. It orders 49 of 53 clearly different pairs of molecules' rates rightly, but its differences are about as far off as the measured ones are large. Against 19 etch rates of Si, Ge and their compounds, each taken as one site's barrier, it's 27 kJ/mol (30%) off, and orders only 16 of 21 clear pairs rightly, so it doesn't predict selectivities. Its 22 activation energies are 30 kJ/mol (51%) too low on average. No molecule tested an oxidation, fluoride's attack on Si, or any bond of Si or Ge but Si–O, and nothing tested HfO₂, ZrO₂, a low-k film or any III–V compound but AlN. For Si–Si and Si–H bonds, ωB97M-V's barriers are 4 kJ/mol (5%) off on average against five etch rates of silicon, in baths with no oxidant. In our own tests, three new searches in place of the one, with an earlier and less thorough way of following them up, moved 102 barriers by 4 kJ/mol (6%) on average, 13 of them by over 10, and by at most 26. Converging and vibrating the structures again in a triple-zeta basis on every atom moved 21 smaller cases' barriers by 1.2 kJ/mol (1.4%) on average, and by at most 4. The forces leave out the grid's response. Adding it, on a finer grid, moved 34 structures' free energies by 0.3 kJ/mol on average (0.4% of a typical barrier), and by at most 3.", "separate_reactants": {"about": "The zero of every level is the cluster alone at 1 mol/L, and the etchant together with its waters at 1 mol/L, each in the continuum. That leaves out the coming together of HF and HF from a dilute bath, whose free energy is +4 kJ/mol by ωB97M-V at 1 mol/L, from three waters round each.", "cluster": {"centre": "Si2", "centre's_charge": 1.17, "centre's_neighbours": [{"atoms": "Si2–Si5", "group": "SiH₃, which leaves", "length_ang": 2.356, "bond_order": 0.94, "charge": 0.35}, {"atoms": "Si2–F1", "group": "F", "length_ang": 1.63, "bond_order": 0.62, "charge": -0.58, "hydrogen_bonds_accepted": 0, "angle_from_the_leaving_atom": 108}, {"atoms": "Si2–F3", "group": "F", "length_ang": 1.63, "bond_order": 0.62, "charge": -0.58, "hydrogen_bonds_accepted": 0, "angle_from_the_leaving_atom": 108}, {"atoms": "Si2–Si4", "group": "SiH₃", "length_ang": 2.356, "bond_order": 0.94, "charge": 0.35, "angle_from_the_leaving_atom": 120}], "highest_filled_eV": -9.652, "lowest_empty_eV": 0.825}, "etchant_with_its_waters": {"molecules": "2 HF + 3 H₂O", "highest_filled_eV": -11.835}}, "mechanism": "associative: the centre takes a new group, and the bond breaks afterwards", "lowest_path_found": [{"point": "the reactants' complex", "molecules": "Si₃H₆F₂ + 2 HF + 3 H₂O", "free_energy_at_25_C_kJ_per_mol": {"ωB97M-V": 23.9, "PBE0-D3(BJ)": 26.8, "r²SCAN-D4": 21.0, "LC-ωPBE-D3(BJ)": 25.0, "CCSD(T)": 32.0, "ωB97M-V in C-PCM": 32.0}, "energy_without_thermal_terms_by_ωB97M-V_kJ_per_mol": -28.8, "centre": "Si2", "centre's_charge": 1.16, "centre's_neighbours": [{"atoms": "Si2–Si5", "group": "SiH₃, which leaves", "length_ang": 2.355, "bond_order": 0.94, "charge": 0.36}, {"atoms": "Si2–F1", "group": "F", "length_ang": 1.641, "bond_order": 0.6, "charge": -0.6, "hydrogen_bonds_accepted": 0, "angle_from_the_leaving_atom": 106}, {"atoms": "Si2–F3", "group": "F", "length_ang": 1.631, "bond_order": 0.62, "charge": -0.59, "hydrogen_bonds_accepted": 0, "angle_from_the_leaving_atom": 110}, {"atoms": "Si2–Si4", "group": "SiH₃", "length_ang": 2.357, "bond_order": 0.94, "charge": 0.35, "angle_from_the_leaving_atom": 121}]}, {"point": "saddle 1", "what": "Between the two ends of its descents, Si2–F7 forms.", "unstable_mode_per_cm": "49i", "that_mode_mostly_changes": ["Si2–F7"], "free_energy_at_25_C_kJ_per_mol": {"ωB97M-V": 27.3, "PBE0-D3(BJ)": 31.4, "r²SCAN-D4": 24.0, "LC-ωPBE-D3(BJ)": 29.1, "CCSD(T)": 40.1, "ωB97M-V in C-PCM": 40.5}, "energy_without_thermal_terms_by_ωB97M-V_kJ_per_mol": -32.4, "centre": "Si2", "centre's_charge": 1.17, "centre's_neighbours": [{"atoms": "Si2–Si5", "group": "SiH₃, which leaves", "length_ang": 2.347, "bond_order": 0.94, "charge": 0.35}, {"atoms": "Si2–F1", "group": "F", "length_ang": 1.638, "bond_order": 0.61, "charge": -0.59, "hydrogen_bonds_accepted": 0, "angle_from_the_leaving_atom": 112}, {"atoms": "Si2–F3", "group": "F", "length_ang": 1.666, "bond_order": 0.55, "charge": -0.62, "hydrogen_bonds_accepted": 0, "angle_from_the_leaving_atom": 103}, {"atoms": "Si2–Si4", "group": "SiH₃", "length_ang": 2.344, "bond_order": 0.94, "charge": 0.35, "angle_from_the_leaving_atom": 124}, {"atoms": "Si2–F7", "group": "F", "length_ang": 2.276, "bond_order": 0.17, "charge": -0.61, "hydrogen_bonds_accepted": 2, "angle_from_the_leaving_atom": 79}], "other_imaginary_modes_counted_as_real_per_cm": ["18i"]}, {"point": "intermediate 1", "what": "an adduct", "molecules": "Si₃H₆F₃⁻ + HF + H₃O⁺ + 2 H₂O", "free_energy_at_25_C_kJ_per_mol": {"ωB97M-V": 24.4, "PBE0-D3(BJ)": 29.3, "r²SCAN-D4": 22.3, "LC-ωPBE-D3(BJ)": 26.6, "CCSD(T)": 38.3, "ωB97M-V in C-PCM": 40.6}, "energy_without_thermal_terms_by_ωB97M-V_kJ_per_mol": -35.5, "centre": "Si2", "centre's_charge": 1.18, "centre's_neighbours": [{"atoms": "Si2–Si5", "group": "SiH₃, which leaves", "length_ang": 2.349, "bond_order": 0.93, "charge": 0.33}, {"atoms": "Si2–F1", "group": "F", "length_ang": 1.646, "bond_order": 0.6, "charge": -0.6, "hydrogen_bonds_accepted": 0, "angle_from_the_leaving_atom": 114}, {"atoms": "Si2–F3", "group": "F", "length_ang": 1.693, "bond_order": 0.52, "charge": -0.64, "hydrogen_bonds_accepted": 0, "angle_from_the_leaving_atom": 98}, {"atoms": "Si2–Si4", "group": "SiH₃", "length_ang": 2.347, "bond_order": 0.93, "charge": 0.34, "angle_from_the_leaving_atom": 126}, {"atoms": "Si2–F7", "group": "F", "length_ang": 2.022, "bond_order": 0.26, "charge": -0.6, "hydrogen_bonds_accepted": 2, "angle_from_the_leaving_atom": 83}]}, {"point": "saddle 2", "what": "Between the two ends of its descents, Si2–Si5 breaks, H17 moves from F7 to O8, H20 moves from O8 to Si5 and H22 moves from O9 to F7.", "unstable_mode_per_cm": "79i", "that_mode_mostly_changes": ["O8–H17", "F7–H17", "Si2–Si5", "Si5–H20"], "free_energy_at_25_C_kJ_per_mol": {"ωB97M-V": 89.6, "PBE0-D3(BJ)": 92.9, "r²SCAN-D4": 83.2, "LC-ωPBE-D3(BJ)": 107.8, "CCSD(T)": 104.1, "ωB97M-V in C-PCM": 106.0}, "energy_without_thermal_terms_by_ωB97M-V_kJ_per_mol": 36.5, "centre": "Si2", "centre's_charge": 1.63, "centre's_neighbours": [{"atoms": "Si2–Si5", "group": "SiH₃, which leaves", "length_ang": 3.468, "bond_order": 0.11, "charge": -0.21}, {"atoms": "Si2–F1", "group": "F", "length_ang": 1.617, "bond_order": 0.62, "charge": -0.58, "hydrogen_bonds_accepted": 0, "angle_from_the_leaving_atom": 167}, {"atoms": "Si2–F3", "group": "F", "length_ang": 1.616, "bond_order": 0.62, "charge": -0.56, "hydrogen_bonds_accepted": 1, "angle_from_the_leaving_atom": 88}, {"atoms": "Si2–Si4", "group": "SiH₃", "length_ang": 2.33, "bond_order": 0.94, "charge": 0.36, "angle_from_the_leaving_atom": 74}, {"atoms": "Si2–F6", "group": "F", "length_ang": 1.605, "bond_order": 0.64, "charge": -0.57, "hydrogen_bonds_accepted": 0, "angle_from_the_leaving_atom": 67}], "other_changing_bonds": [{"atoms": "Si5–H20", "length_ang": 2.256, "bond_order": 0.18}, {"atoms": "F7–H17", "length_ang": 1.123, "bond_order": 0.42}, {"atoms": "O8–H17", "length_ang": 1.231, "bond_order": 0.4}, {"atoms": "O8–H20", "length_ang": 1.023, "bond_order": 0.68}, {"atoms": "O9–H22", "length_ang": 1.023, "bond_order": 0.65}]}, {"point": "the products' complex", "molecules": "Si₂H₃F₄⁻ + SiH₄ + H₃O⁺ + 2 H₂O", "free_energy_at_25_C_kJ_per_mol": {"ωB97M-V": -120.4, "PBE0-D3(BJ)": -91.0, "r²SCAN-D4": -113.0, "LC-ωPBE-D3(BJ)": -103.4, "CCSD(T)": -107.7, "ωB97M-V in C-PCM": -103.3}, "energy_without_thermal_terms_by_ωB97M-V_kJ_per_mol": -178.8, "centre": "Si2", "centre's_charge": 1.68, "centre's_neighbours": [{"atoms": "Si2–Si5", "group": "SiH₄, which leaves", "length_ang": 4.126, "bond_order": 0, "charge": 0.57}, {"atoms": "Si2–F1", "group": "F", "length_ang": 1.658, "bond_order": 0.56, "charge": -0.57, "hydrogen_bonds_accepted": 1}, {"atoms": "Si2–F3", "group": "F", "length_ang": 1.704, "bond_order": 0.5, "charge": -0.65, "hydrogen_bonds_accepted": 0}, {"atoms": "Si2–Si4", "group": "SiH₃", "length_ang": 2.347, "bond_order": 0.9, "charge": 0.27}, {"atoms": "Si2–F6", "group": "F", "length_ang": 1.64, "bond_order": 0.6, "charge": -0.6, "hydrogen_bonds_accepted": 0}, {"atoms": "Si2–F7", "group": "F", "length_ang": 1.741, "bond_order": 0.46, "charge": -0.62, "hydrogen_bonds_accepted": 1}]}], "barrier": {"at_25_C_kJ_per_mol": {"ωB97M-V": 89.6, "PBE0-D3(BJ)": 92.9, "r²SCAN-D4": 83.2, "LC-ωPBE-D3(BJ)": 107.8, "CCSD(T)": 104.1, "ωB97M-V in C-PCM": 106.0}, "range_over_the_methods_kJ_per_mol": 24.6, "that_range_as_percent_of_ωB97M-V's_barrier": 27, "by_ωB97M-V_it_runs": "from the separate reactants to saddle 2", "its_parts_by_ωB97M-V_kJ_per_mol": {"energy_in_a_vacuum": 64.0, "the_continuum": -27.5, "zero_point_energy": -0.1, "thermal_enthalpy": 0.0, "minus_T_times_entropy": 53.2}, "the_same_rise_by_the_structures'_B3LYP-D4_kJ_per_mol": 114.1}, "rates": [{"celsius": 25, "barrier_by_ωB97M-V_kJ_per_mol": 89.6, "log10_of_the_rate_per_second_with_1_mol_per_L_of_etchant_with_its_parts_together": {"ωB97M-V": -2.9, "PBE0-D3(BJ)": -3.5, "r²SCAN-D4": -1.8, "LC-ωPBE-D3(BJ)": -6.1, "CCSD(T)": -5.4, "ωB97M-V in C-PCM": -5.8}}, {"celsius": 80, "barrier_by_ωB97M-V_kJ_per_mol": 100.0, "log10_of_the_rate_per_second_with_1_mol_per_L_of_etchant_with_its_parts_together": {"ωB97M-V": -1.9, "PBE0-D3(BJ)": -2.4, "r²SCAN-D4": -1.0, "LC-ωPBE-D3(BJ)": -4.6, "CCSD(T)": -4.1, "ωB97M-V in C-PCM": -4.3}}], "another_path": {"mechanism": "associative: the centre takes a new group, and the bond breaks afterwards", "points": ["the reactants' complex", "saddle 1", "intermediate 1", {"point": "saddle 3", "what": "Between the two ends of its descents, Si2–Si5 breaks.", "unstable_mode_per_cm": "8, which isn't imaginary", "that_mode_mostly_changes": ["Si2–Si5"], "free_energy_at_25_C_kJ_per_mol": {"ωB97M-V": 89.7, "PBE0-D3(BJ)": 94.7, "r²SCAN-D4": 84.8, "LC-ωPBE-D3(BJ)": 108.2, "CCSD(T)": 103.7, "ωB97M-V in C-PCM": 106.8}, "energy_without_thermal_terms_by_ωB97M-V_kJ_per_mol": 32.4, "centre": "Si2", "centre's_charge": 1.61, "centre's_neighbours": [{"atoms": "Si2–Si5", "group": "SiH₃, which leaves", "length_ang": 3.362, "bond_order": 0.13, "charge": -0.2}, {"atoms": "Si2–F1", "group": "F", "length_ang": 1.623, "bond_order": 0.61, "charge": -0.59, "hydrogen_bonds_accepted": 0, "angle_from_the_leaving_atom": 169}, {"atoms": "Si2–F3", "group": "F", "length_ang": 1.609, "bond_order": 0.63, "charge": -0.57, "hydrogen_bonds_accepted": 0, "angle_from_the_leaving_atom": 86}, {"atoms": "Si2–Si4", "group": "SiH₃", "length_ang": 2.328, "bond_order": 0.94, "charge": 0.35, "angle_from_the_leaving_atom": 76}, {"atoms": "Si2–F6", "group": "F", "length_ang": 1.608, "bond_order": 0.64, "charge": -0.57, "hydrogen_bonds_accepted": 0, "angle_from_the_leaving_atom": 69}]}, {"point": "intermediate 2", "what": "an intermediate with the bond broken and a new group on the centre", "molecules": "Si₂H₃F₃ + SiH₃⁻ + HF + H₃O⁺ + 2 H₂O", "free_energy_at_25_C_kJ_per_mol": {"ωB97M-V": 84.8, "PBE0-D3(BJ)": 89.9, "r²SCAN-D4": 79.6, "LC-ωPBE-D3(BJ)": 103.1, "CCSD(T)": 99.0, "ωB97M-V in C-PCM": 101.9}, "energy_without_thermal_terms_by_ωB97M-V_kJ_per_mol": 32.5, "centre": "Si2", "centre's_charge": 1.62, "centre's_neighbours": [{"atoms": "Si2–Si5", "group": "SiH₃, which leaves", "length_ang": 3.413, "bond_order": 0.12, "charge": -0.2}, {"atoms": "Si2–F1", "group": "F", "length_ang": 1.62, "bond_order": 0.62, "charge": -0.59, "hydrogen_bonds_accepted": 0, "angle_from_the_leaving_atom": 169}, {"atoms": "Si2–F3", "group": "F", "length_ang": 1.607, "bond_order": 0.64, "charge": -0.57, "hydrogen_bonds_accepted": 0, "angle_from_the_leaving_atom": 86}, {"atoms": "Si2–Si4", "group": "SiH₃", "length_ang": 2.329, "bond_order": 0.94, "charge": 0.35, "angle_from_the_leaving_atom": 75}, {"atoms": "Si2–F6", "group": "F", "length_ang": 1.607, "bond_order": 0.64, "charge": -0.57, "hydrogen_bonds_accepted": 0, "angle_from_the_leaving_atom": 68}]}, {"point": "saddle 4", "what": "Between the two ends of its descents, Si2–O9 forms, H18 moves from O9 to Si5 and H21 moves from O10 to O9.", "unstable_mode_per_cm": "324i", "that_mode_mostly_changes": ["O9–H21", "O10–H21"], "free_energy_at_25_C_kJ_per_mol": {"ωB97M-V": 79.4, "PBE0-D3(BJ)": 83.3, "r²SCAN-D4": 70.8, "LC-ωPBE-D3(BJ)": 95.6, "CCSD(T)": 92.3, "ωB97M-V in C-PCM": 92.0}, "energy_without_thermal_terms_by_ωB97M-V_kJ_per_mol": 37.1, "note": "By ωB97M-V, with the thermal terms, it lies under a neighbouring minimum, and so is no barrier from that side.", "centre": "Si2", "centre's_charge": 1.67, "centre's_neighbours": [{"atoms": "Si2–Si5", "group": "SiH₃, which leaves", "length_ang": 4.128, "bond_order": 0, "charge": -0.25}, {"atoms": "Si2–F1", "group": "F", "length_ang": 1.602, "bond_order": 0.65, "charge": -0.57, "hydrogen_bonds_accepted": 0, "angle_from_the_leaving_atom": 67}, {"atoms": "Si2–F3", "group": "F", "length_ang": 1.6, "bond_order": 0.65, "charge": -0.57, "hydrogen_bonds_accepted": 0, "angle_from_the_leaving_atom": 81}, {"atoms": "Si2–Si4", "group": "SiH₃", "length_ang": 2.334, "bond_order": 0.93, "charge": 0.35, "angle_from_the_leaving_atom": 74}, {"atoms": "Si2–F6", "group": "F", "length_ang": 1.608, "bond_order": 0.64, "charge": -0.58, "hydrogen_bonds_accepted": 0, "angle_from_the_leaving_atom": 171}], "other_changing_bonds": [{"atoms": "Si5–H18", "length_ang": 2.287, "bond_order": 0.18}, {"atoms": "O9–H21", "length_ang": 1.242, "bond_order": 0.39}, {"atoms": "O10–H21", "length_ang": 1.175, "bond_order": 0.45}]}, "the products' complex"], "barrier_at_25_C_kJ_per_mol": {"ωB97M-V": 89.7, "PBE0-D3(BJ)": 94.7, "r²SCAN-D4": 84.8, "LC-ωPBE-D3(BJ)": 108.2, "CCSD(T)": 103.7, "ωB97M-V in C-PCM": 106.8}}, "net_reaction": {"about": "That bond's reaction with the neutral reagent, between separate molecules in the continuum with no explicit water, each at 1 mol/L but for water, which is pure. Against eight measured equilibria, ωB97M-V's net reactions are 28 kJ/mol (109%) too favourable for the four in which HF replaces a borate's OH, and 6 (47%) off on average for the rest. Against the NBS tables (Wagman et al., J. Phys. Chem. Ref. Data 11, Suppl. 2, 1982), ωB97M-V in SMD hydrates a lone HF 14 kJ/mol (43%) too weakly, and a water 4 kJ/mol (16%) too strongly, which by itself makes the side with HF too high.", "smiles": "F + F[Si](F)([SiH3])[SiH3] >> F[Si](F)(F)[SiH3] + [SiH4]", "free_energy_at_25_C_kJ_per_mol": {"ωB97M-V": -158.3, "PBE0-D3(BJ)": -135.7, "r²SCAN-D4": -154.2, "LC-ωPBE-D3(BJ)": -142.3, "CCSD(T)": -155.2, "ωB97M-V in C-PCM": -159.9}, "energy_without_thermal_terms_by_ωB97M-V_kJ_per_mol": -152.3}, "other_saddles_or_held_points": {"about": "These are the structures' own B3LYP-D4 energies, with no thermal terms, above the reactants' complex. None is on the paths above.", "list": [{"between": ["intermediate 1", "an adduct"], "is_a_saddle": true, "energy_kJ_per_mol": 53.6, "changing_bonds_ang": ["Si–F 2.11", "F–H 1.17", "O–H 1.18"]}, {"between": ["the products' complex", "an adduct"], "is_a_saddle": true, "energy_kJ_per_mol": 108.4, "changing_bonds_ang": ["Si–Si 2.92", "Si–H 2.22", "O–H 1.02"]}]}, "starts_in_the_search": 8331, "doubts": ["Some of these results are doubtful; see the notes after them."], "series": ["Si–SiH₃, with F or SiH₃ on the centre, in which what changes is the number of SiH₃ groups on the centre", "Si(SiH₃)–SiH₃, with H or F on the centre, in which what changes is the number of F groups on the centre", "Si(SiH₃)–SiH₃, with OH or F on the centre, in which what changes is the number of F groups on the centre", "MF₂ with two M′H₃ groups, one of which leaves, in which what changes is the elements M and M′", "Si(SiH₃)F₂–SiH₃ with each etchant"], "structures_ang": {"the separate cluster": ["F 0.910 0.989 1.767", "Si 0.670 0.075 0.439", "F 2.112 -0.649 0.212", "Si 0.292 1.518 -1.384", "Si -0.909 -1.588 0.980", "H 1.452 2.432 -1.536", "H -0.944 2.298 -1.127", "H 0.124 0.700 -2.611", "H -2.196 -0.929 1.316", "H -0.420 -2.374 2.141", "H -1.090 -2.474 -0.197"], "the reactants' complex": ["F 1.923 3.496 -0.751", "Si 0.820 2.286 -0.649", "F 0.410 2.099 -2.217", "Si 1.998 0.385 0.096", "Si -1.001 3.148 0.570", "F -1.078 0.344 -0.469", "F -0.120 -3.465 -1.123", "O -1.355 -1.052 1.853", "O 0.187 -3.114 1.215", "O -0.955 -1.222 -2.238", "H 3.452 0.692 0.146", "H 1.535 0.029 1.459", "H 1.774 -0.757 -0.824", "H -2.224 3.155 -0.271", "H -1.222 2.315 1.778", "H -0.701 4.540 0.998", "H -0.623 -2.081 -1.865", "H 0.031 -3.306 -0.093", "H -1.001 -0.521 2.583", "H -1.291 -0.473 1.063", "H 1.110 -2.878 1.403", "H -0.363 -2.324 1.501", "H -1.017 -0.360 -1.281", "H -0.290 -0.935 -2.886"], "saddle 1": ["F 1.550 -2.364 -0.866", "Si 0.495 -1.482 -1.755", "F 1.031 -1.964 -3.256", "Si -1.687 -2.335 -1.690", "Si 1.007 0.808 -1.744", "F -0.885 2.794 1.765", "F -0.232 -0.869 0.313", "O -2.052 0.900 0.866", "O 1.418 -0.552 2.063", "O 1.603 1.934 2.336", "H -1.831 -3.295 -0.565", "H -2.040 -3.040 -2.953", "H -2.652 -1.221 -1.500", "H 1.686 1.222 -3.002", "H 1.899 1.131 -0.601", "H -0.245 1.596 -1.613", "H 0.718 2.313 2.118", "H -1.382 0.203 0.622", "H -1.398 1.989 1.359", "H -2.509 1.126 0.039", "H 1.099 -0.939 2.897", "H 0.695 -0.726 1.317", "H 1.505 0.491 2.194", "H 2.205 2.279 1.657"], "intermediate 1": ["F 1.546 -2.362 -0.787", "Si 0.451 -1.442 -1.603", "F 1.001 -1.931 -3.127", "Si -1.719 -2.326 -1.728", "Si 1.014 0.834 -1.752", "F -0.884 2.763 1.768", "F -0.173 -0.915 0.247", "O -2.041 0.850 0.883", "O 1.443 -0.538 2.110", "O 1.614 1.925 2.290", "H -1.937 -3.314 -0.636", "H -1.997 -3.001 -3.025", "H -2.714 -1.233 -1.559", "H 1.665 1.185 -3.044", "H 1.940 1.209 -0.649", "H -0.213 1.666 -1.618", "H 0.721 2.298 2.090", "H -1.373 0.170 0.616", "H -1.389 1.955 1.371", "H -2.525 1.073 0.071", "H 1.084 -0.899 2.940", "H 0.775 -0.741 1.361", "H 1.521 0.532 2.203", "H 2.193 2.244 1.578"], "saddle 2": ["F 1.097 3.353 1.154", "Si 0.566 1.828 1.058", "F 1.097 1.402 -0.407", "Si 1.429 0.626 2.858", "Si -1.221 -1.143 1.137", "F -1.017 2.048 0.916", "F 1.041 -1.649 -2.665", "O 1.615 -1.661 -0.384", "O 0.002 0.622 -2.859", "O -2.379 0.429 -2.129", "H 2.326 1.548 3.608", "H 2.214 -0.509 2.332", "H 0.323 0.192 3.736", "H -1.495 -2.605 1.453", "H -1.924 -0.519 2.323", "H -2.340 -0.955 0.115", "H 1.318 -1.688 -1.578", "H -2.761 1.302 -1.937", "H 1.836 -2.555 -0.072", "H 0.799 -1.367 0.159", "H -1.012 0.550 -2.558", "H 0.408 -0.317 -2.839", "H -2.384 -0.050 -1.272", "H 0.460 1.120 -2.151"], "the products' complex": ["F 0.116 1.747 -0.490", "Si -1.455 1.453 -0.928", "F -1.940 2.855 -0.090", "Si -2.981 0.174 0.316", "Si 0.656 0.301 2.424", "F -1.822 2.158 -2.363", "F -0.899 0.052 -1.799", "O 2.581 0.743 -1.238", "O 0.092 -2.287 -0.909", "O 2.506 -1.696 -0.627", "H -4.355 0.457 -0.187", "H -2.752 -1.291 0.213", "H -2.946 0.555 1.752", "H 1.986 0.563 1.825", "H 0.836 -0.364 3.740", "H -0.074 1.576 2.616", "H -0.335 -2.480 -0.059", "H 2.784 -1.792 0.301", "H 2.701 0.860 -2.194", "H -0.328 -1.453 -1.225", "H 1.699 1.118 -1.035", "H 1.489 -1.977 -0.701", "H -0.123 -0.593 1.536", "H 2.562 -0.678 -0.877"], "saddle 3": ["F 1.287 2.916 1.484", "Si 0.473 1.533 1.242", "F 1.254 0.940 -0.034", "Si 0.530 0.316 3.225", "Si -1.739 -0.954 0.766", "F -0.933 2.100 0.706", "F 1.229 -1.769 -2.258", "O 1.288 -2.052 0.090", "O -0.710 -0.171 -2.606", "O 0.206 2.174 -2.557", "H 1.333 1.080 4.221", "H 1.183 -0.985 2.967", "H -0.849 0.158 3.733", "H -2.342 -2.346 0.843", "H -2.757 -0.206 1.598", "H -2.308 -0.581 -0.610", "H 1.271 -1.925 -1.188", "H 0.432 2.496 -3.445", "H 1.213 -2.990 0.336", "H 0.453 -1.609 0.447", "H 0.065 -0.817 -2.501", "H -0.328 0.805 -2.588", "H 1.042 2.179 -2.060", "H -1.294 -0.291 -1.812"], "intermediate 2": ["F 1.311 2.914 1.469", "Si 0.495 1.534 1.234", "F 1.268 0.923 -0.036", "Si 0.533 0.313 3.217", "Si -1.753 -0.990 0.760", "F -0.914 2.088 0.697", "F 1.252 -1.737 -2.229", "O 1.272 -2.059 0.108", "O -0.693 -0.169 -2.593", "O 0.197 2.192 -2.561", "H 1.333 1.085 4.209", "H 1.189 -0.987 2.967", "H -0.848 0.160 3.720", "H -2.400 -2.362 0.825", "H -2.746 -0.218 1.599", "H -2.311 -0.587 -0.612", "H 1.276 -1.914 -1.145", "H 0.373 2.528 -3.455", "H 1.203 -3.003 0.335", "H 0.421 -1.630 0.458", "H 0.092 -0.806 -2.476", "H -0.326 0.810 -2.580", "H 1.057 2.204 -2.108", "H -1.283 -0.291 -1.804"], "saddle 4": ["F 1.148 0.842 2.536", "Si 1.411 -0.571 1.831", "F 1.802 -0.237 0.315", "Si -0.262 -2.172 2.129", "Si -2.125 1.209 0.661", "F 2.789 -1.088 2.480", "F 1.781 1.617 -2.605", "O 0.618 2.476 -0.711", "O -0.723 -1.114 -1.161", "O 1.079 -0.868 -2.752", "H 0.050 -3.297 1.219", "H -1.591 -1.593 1.854", "H -0.154 -2.602 3.545", "H -2.763 2.573 0.458", "H -3.382 0.358 0.632", "H -1.912 1.264 2.161", "H 1.256 2.001 -1.777", "H -1.009 -0.251 -0.700", "H 0.231 3.345 -0.909", "H -0.153 1.896 -0.431", "H 0.201 -0.974 -1.979", "H -1.517 -1.464 -1.601", "H 1.822 -1.428 -2.465", "H 1.403 0.078 -2.730"]}, "notes_on_the_results": {"doubts": ["For saddle 3: the surface is so flat that the vibrations don't confirm it as a saddle."]}, "run_times": ["search by a learned potential (OrbMol-v2) plus a model of solvation (24 atoms): 666 s on 32 vCPUs (AMD EPYC).", "convergence of saddles, with the descents to their ends, by B3LYP-D4 in C-PCM water, in PySCF, 6 runs (24 atoms): 453 to 1,628 s each on 8 vCPUs (AMD EPYC).", "relaxation of the lowest candidates by B3LYP-D4 in C-PCM water, in PySCF, 8 runs (24 atoms): 35 to 603 s each on 8 vCPUs (AMD EPYC).", "vibrations by B3LYP-D4 in C-PCM water, in PySCF, 9 runs (24 atoms): 522 to 811 s each on 16 vCPUs (AMD EPYC, Intel Xeon).", "def2-TZVPD single points in PySCF, in four functionals in SMD water, and in ωB97M-V also in C-PCM and a vacuum, 16 runs (2 to 24 atoms): 11 to 785 s each on 4 vCPUs (AMD EPYC).", "search by a learned potential (OrbMol-v2) plus a model of solvation, 3 runs (11 to 13 atoms): 17 to 165 s each on 16 vCPUs (AMD EPYC).", "relaxation of the lowest candidates by B3LYP-D4 in C-PCM water, in PySCF, 6 runs (2 to 13 atoms): 12 to 132 s each on 4 vCPUs (AMD EPYC).", "vibrations by B3LYP-D4 in C-PCM water, in PySCF, 6 runs (2 to 13 atoms): 7 to 180 s each on 4 vCPUs (AMD EPYC, Intel Xeon).", "search by a learned potential (OrbMol-v2) plus a model of solvation, 3 runs (2 to 8 atoms): 11 to 22 s each on 4 vCPUs (AMD EPYC)."]}